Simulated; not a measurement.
{"material": "amorphous TiO₂", "defect": "Zn in place of Ti", "method": "These results are calculated by density functional theory, in the hybrid HSE06 unless a key names another functional. The film is modelled by 6 periodic cells, with no surface, which were chosen from 8 for a low energy and a wide gap. First the learned potential PET-MAD-S 1.6 quenched them from the melt at about 50 K/ps, with springs to keep hot anions from pairing. r²SCAN then aged each by keeping whichever of over 100 local disturbances lowered it, and r²SCAN+rVV10 relaxed it to zero stress. Plain r²SCAN then relaxed its atoms once more. Each site is a random Ti atom of a cell. The film only relaxes about the defect, and isn't melted or annealed with it, so an impurity that was there during growth may be bonded otherwise. Our plane-wave PAW DFT code relaxed each charge at fixed volume and spin, first in r²SCAN (500 eV) from distorted starts and from the neighbouring charges' structures, and then in HSE06 (450 eV) from the best of those, at Γ. Spin–orbit coupling and zero-point motion are left out. Charged cells have Kumagai and Oba's correction, and vertical levels that of Gake et al., both in our own code, with the film's dielectric constants from perturbation theory in r²SCAN, at Γ in one to three of its cells.", "known_error": "In our tests, mostly on vacancies, H and main-group guests in oxides and nitrides, a site's thermodynamic level in HSE06 moved by 0.05 eV in VASP at the same structures (root mean square), by 0.2 in a cell four times as large, and by 0.2 with 60% more starts, which moved a mean of six sites by 0.1. Most hardly moved, and a few by 1 eV or more. Those starts moved HSE06's vertical levels by 0.4 eV, and formation energies in both HSE06 and r²SCAN by 0.2, apart from two sites in Si₃N₄. Where we compared them, HSE06's gaps of such cells lay from about 1.5 eV under measured ones (SiO₂ and AlN) to about 1 over (Nb₂O₅), so whether a level near an edge is in a real film's gap isn't settled.", "check_against_measurements": "In HSE06, eleven vertical levels in amorphous oxides were 0.9 eV from measured absorption, photoemission and detrapping energies (root mean square), which misses our bar of 0.6, though an absorption also has the attraction that these leave out. The error in a change was 1.2 eV, against 2.1 for predicting none. HSE06's thermodynamic levels in two silicate glasses failed against redox potentials in melts: under 80% of pairs were in order, and changes were worse than predicting none. A melt compensates each charge and these cells don't, and the errors follow the defect's charge, by about 1 eV for each unit.", "definitions": "A level is the Fermi level at which two relaxed charges are equal in energy, whatever barrier lies between them. A vertical level keeps the atoms of its first charge, and has no attraction between electron and hole. Each method's edges are its own highest filled and lowest empty levels of the same cell with nothing added. They can be tail states, and they and the film's own traps can lie on the miscoordinated atoms that a fast quench leaves. U is the level at which a charge gains an electron less that at which it loses one. It is given only at sites where every carrier is on or beside the defect, and the spin on the Zn changes in both steps with no bond between anions made or broken, so its mean needn't be the difference of the mean levels. A carrier counts as spread if under about half of it lies in a sphere of 15 atoms' volume. So small a cell can't hold a shallow, hydrogen-like state. A state with no unpaired electron is spin-restricted. Each method has its own state of each charge, which is the lowest that it found, except that one with a spread carrier has to be 0.7 eV lower to count, and one with a carrier trapped elsewhere 0.5 eV. Charges that weren't tried can be lower, as the film itself can trap further carriers. A bond is any contact within 0.45 Å of the covalent radii's sum that no third atom bridges at over 80°. Formation energies have the Fermi level at the method's own valence edge, and exchange atoms with hcp Zn and ω-Ti. They leave out what the glass itself gained, where undoing the defect shows a gain. If the Zn held all the change, its formal valence would be the charge plus 4. An atom's spin or share is that in its Voronoi cell.", "charges_tried": ["0", "−1", "−2"], "site": "3 of 6", "place_angstrom": [6.04, 1.59, 7.64], "bonds_of_the_Ti_that_was_there_in_r2scan": "O at 1.88, O at 1.88, O at 1.92, O at 2.00, O at 2.00, O at 2.09 Å", "the_host_cells_atoms_by_number_of_bonds_in_r2scan": {"O": {"2": 15, "3": 51, "4": 6}, "Ti": {"5": 11, "6": 23, "7": 2}}, "structure_before_relaxing_made_from_the_r2scan_host": {"lattice_angstrom": [[10.487, 0.106, 0.014], [0.114, 10.981, 0.241], [0.017, 0.239, 10.713]], "positions_angstrom": {"O1": [6.76, 10.45, 10.22], "O2": [5.53, 4.83, 2.28], "O3": [4.77, 5.55, 10.15], "O4": [4.25, 8.07, 8.54], "O5": [6.57, 1.28, 1.33], "O6": [2.35, 3.66, 6.35], "O7": [2.44, 10.53, 4.53], "O8": [7.01, 5.62, 9.1], "O9": [0.89, 9.74, 0.11], "O10": [2.96, 9.18, 2.09], "O11": [5.14, 6.14, 7.32], "O12": [2.54, 11.28, 7.85], "O13": [1.26, 11.02, 2.43], "O14": [10.51, 5.24, 1.99], "O15": [5.25, 8.4, 5.93], "O16": [8.03, 5.24, 6.68], "O17": [10.33, 3.77, 10.89], "O18": [1.51, 1.32, -0.18], "O19": [10.34, 4.93, 7.31], "O20": [3.52, 6.74, 1.22], "O21": [10.3, 7.32, 6.8], "O22": [0.78, 2.41, 7.95], "O23": [7.03, 9.34, 4.1], "O24": [3.74, 6.77, 4.85], "O25": [6.07, 3.58, 7.82], "O26": [4.7, 3.18, 0.64], "O27": [0.74, 2.7, 3.22], "O28": [9.84, 6.08, 9.46], "O29": [2.83, 9.12, 6.83], "O30": [0.33, 7.08, 0.6], "O31": [8.21, 10.33, 1.95], "O32": [8.21, 3.77, 2.57], "O33": [4.35, 1.87, 6.59], "O34": [9.52, 1.55, 1.7], "O35": [2.28, 6.34, 6.64], "O36": [9.49, 0.78, 10.05], "O37": [1.32, 7.17, 3.48], "O38": [3.7, 0.89, 0.93], "O39": [1.83, 5.41, 9.43], "O40": [3.73, 10.24, 10.18], "O41": [3.15, 4.97, 3.31], "O42": [10.23, 10.97, 6.58], "O43": [1.46, 1.49, 5.5], "O44": [0.58, 9.13, 5.17], "O45": [6.75, 1.93, 5.93], "O46": [3.51, 2.12, 3.72], "O47": [2.32, 4.02, 0.86], "O48": [6.95, 8.31, 8.52], "O49": [8.75, 9.08, 10.48], "O50": [0.47, 4.95, 4.96], "O51": [6.54, 6.06, 4.81], "O52": [5.69, 9.83, 1.75], "O53": [7.14, 3.56, 0.11], "O54": [5.52, 7.39, 3.0], "O55": [8.14, 7.61, 2.1], "O56": [1.34, 7.93, 8.83], "O57": [5.59, 1.83, 9.49], "O58": [9.43, 2.62, 5.8], "O59": [5.1, 4.12, 5.14], "O60": [5.49, 11.17, 4.68], "O61": [5.88, 7.73, 0.26], "O62": [5.42, 10.62, 7.65], "O63": [3.34, 3.02, 9.01], "O64": [6.24, 2.22, 3.41], "O65": [7.73, 0.83, 7.91], "O66": [9.6, 9.26, 8.29], "O67": [8.37, 7.79, 5.57], "O68": [8.86, 3.25, 8.81], "O69": [8.22, 0.63, 4.18], "O70": [10.38, 9.05, 2.5], "O71": [9.11, 6.4, 3.88], "O72": [7.87, 10.01, 6.6], "Ti73": [10.1, 7.09, 2.41], "Ti74": [6.88, 0.27, 3.06], "Ti75": [0.61, 5.41, 10.81], "Ti76": [2.98, 2.71, 10.76], "Ti77": [8.49, 1.1, 5.98], "Ti78": [5.48, 0.38, 0.22], "Ti79": [4.95, 5.67, 3.89], "Ti80": [7.42, 7.51, 3.91], "Ti81": [9.43, 6.11, 5.74], "Ti82": [3.8, 7.49, 6.71], "Ti83": [4.58, 8.16, 1.65], "Ti84": [1.9, 1.37, 3.67], "Ti85": [1.07, 6.27, 8.04], "Ti86": [3.83, 9.94, 8.34], "Ti87": [7.85, 9.9, 8.75], "Ti88": [0.51, 3.39, 6.18], "Ti89": [2.47, 10.56, 0.81], "Ti90": [1.44, 9.22, 3.44], "Ti91": [1.59, 10.61, 6.23], "Ti92": [5.01, 2.14, 4.78], "Ti93": [0.11, 8.61, 9.93], "Ti94": [6.15, 4.94, 6.49], "Ti95": [5.8, 7.1, 9.22], "Ti96": [2.7, 2.28, 7.46], "Ti97": [3.92, 4.97, 1.14], "Ti98": [9.79, -0.08, 1.13], "Ti99": [6.17, 9.84, 5.77], "Ti100": [9.58, 9.05, 6.4], "Ti101": [9.91, 3.35, 2.09], "Ti102": [5.78, 3.96, 9.72], "Ti103": [6.61, 3.27, 1.87], "Ti104": [2.11, 5.84, 4.5], "Ti105": [8.69, 4.97, 8.52], "Ti106": [7.34, 8.94, 0.95], "Ti107": [10.29, 2.3, 9.58], "Zn108": [6.04, 1.59, 7.64]}}, "gap_in_hse06_ev": 4.27, "gap_in_r2scan_ev": 3.01, "levels": [{"charges": "0/−1", "above_valence_edge_in_hse06_ev": 2.13, "below_conduction_edge_in_hse06_ev": 2.14, "above_valence_edge_in_r2scan_ev": 1.07, "notes_on_hse06": ["Here the spin changes on the atoms beside the Zn, and hardly on the Zn itself."]}, {"charges": "−1/−2", "above_valence_edge_in_hse06_ev": 1.46, "below_conduction_edge_in_hse06_ev": 2.81, "above_valence_edge_in_r2scan_ev": 0.8, "notes_on_hse06": ["Here the spin changes on the atoms beside the Zn, and hardly on the Zn itself."]}, {"charges": "0/−2", "above_valence_edge_in_hse06_ev": 1.8, "below_conduction_edge_in_hse06_ev": 2.47, "above_valence_edge_in_r2scan_ev": 0.93}], "vertical_levels": [{"from_charge": "−1", "to_charge": "−2", "above_valence_edge_in_hse06_ev": 3.03, "below_conduction_edge_in_hse06_ev": 1.23}, {"from_charge": "−2", "to_charge": "−1", "above_valence_edge_in_hse06_ev": 0.35, "below_conduction_edge_in_hse06_ev": 3.92}], "states_in_hse06": [{"charge": "0", "unpaired_electrons": 0, "carriers": "on or beside the defect", "lowest_of_the_charges_tried_at_fermi_levels": "below 1.80 eV", "formation_energy_in_r2scan_ev": 7.95, "bonds_of_the_added_Zn": "O at 1.88, O at 1.93, O at 1.95, O at 2.12, O at 2.18 Å", "new_bonds_between_anions": ["O45–O65 at 1.44 Å"], "other_minima": [{"uncorrected_energy_over_this_in_hse06_ev": 0.2, "unpaired_electrons": 0}, {"uncorrected_energy_over_this_in_hse06_ev": 1.3, "unpaired_electrons": 2}], "unpaired_electrons_tried_in_either_method": [0, 2], "starts": {"HSE06": 3, "r²SCAN": 18}, "largest_force_ev_per_angstrom": 0.041, "relaxed_positions_of_atoms_that_moved_over_0.15_angstrom": {"O5": [6.52, 1.34, 1.57], "O7": [2.53, 10.43, 4.44], "O32": [8.31, 3.79, 2.69], "O33": [4.27, 1.89, 6.4], "O38": [3.71, 0.85, 0.79], "O40": [3.54, 10.11, 10.13], "O42": [10.35, 10.86, 6.63], "O43": [1.51, 1.36, 5.39], "O45": [7.2, 1.36, 6.82], "O46": [3.52, 2.05, 3.49], "O53": [7.18, 3.6, 0.3], "O57": [5.72, 1.92, 9.67], "O60": [5.6, 11.28, 4.82], "O62": [5.32, 10.5, 7.69], "O63": [3.31, 2.8, 8.89], "O64": [6.4, 2.31, 3.7], "O65": [8.1, 0.89, 7.84], "O69": [8.36, 0.59, 4.25], "Ti74": [6.97, 0.28, 3.23], "Ti77": [8.85, 1.05, 5.98], "Ti78": [5.58, 0.47, 0.3], "Ti91": [1.7, 10.47, 6.11], "Ti92": [4.85, 2.19, 4.66], "Ti96": [2.63, 2.16, 7.33], "Ti99": [6.16, 9.9, 5.95], "Ti102": [5.9, 3.97, 9.81], "Ti103": [6.73, 3.29, 2.05], "Zn108": [5.55, 1.65, 7.82]}}, {"charge": "−1", "unpaired_electrons": 1, "carriers": "on or beside the defect", "formation_energy_in_r2scan_ev": 9.01, "correction_included_in_hse06_ev": 0.12, "bonds_of_the_added_Zn": "O at 1.94, O at 1.98, O at 2.10, O at 2.15, O at 2.15, O at 2.21 Å", "atoms_with_most_spin": [{"atom": "O65", "spin": 0.75, "from_the_added_atom_angstrom": 2.2, "bonds": "Ti at 1.97, Zn at 2.15, Ti at 2.19 Å"}, {"atom": "O72", "spin": 0.22, "from_the_added_atom_angstrom": 3.3, "bonds": "Ti at 1.94, Ti at 2.03, Ti at 2.17, Ti at 2.28 Å"}], "other_minima": [{"uncorrected_energy_over_this_in_hse06_ev": 0.22, "unpaired_electrons": 1}, {"uncorrected_energy_over_this_in_hse06_ev": 0.56, "unpaired_electrons": 1}], "unpaired_electrons_tried_in_either_method": [1], "starts": {"HSE06": 3, "r²SCAN": 11}, "largest_force_ev_per_angstrom": 0.037, "relaxed_positions_of_atoms_that_moved_over_0.15_angstrom": {"O62": [5.29, 10.52, 7.58], "O65": [7.9, 0.64, 7.87], "Ti77": [8.48, 1.17, 5.82]}}, {"charge": "−2", "unpaired_electrons": 0, "lowest_of_the_charges_tried_at_fermi_levels": "above 1.80 eV", "formation_energy_in_r2scan_ev": 9.81, "correction_included_in_hse06_ev": 0.3, "bonds_of_the_added_Zn": "O at 1.93, O at 1.97, O at 2.13, O at 2.15, O at 2.15, O at 2.23 Å", "unpaired_electrons_tried_in_either_method": [0, 2], "starts": {"HSE06": 2, "r²SCAN": 8}, "largest_force_ev_per_angstrom": 0.027, "relaxed_positions_of_atoms_that_moved_over_0.15_angstrom": {"O62": [5.32, 10.52, 7.59], "O65": [7.95, 0.76, 7.94]}}]}